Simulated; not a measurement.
{"formula": "V2CrAl", "space_group": "P4/mmm", "property": "optical response and colour of a metal", "method": {"name": "r²SCAN", "program": "dft", "known_error": "In our tests on 21 metals, its reflectance near 633 nm missed the measured one by 4 percentage points in the median, but by 19 to 28 in copper, TiN and AuAl₂, and in an earlier test by 38 in VN."}, "notes": ["The spectrum is that of independent particles, without local fields or spin–orbit coupling. The free electrons' damping isn't calculated, but taken as 0.1 eV. The transitions between bands are smeared by 0.1 eV, and their lifetimes, which would smooth peaks and dips, are left out.", "A reflectance is a flat surface's at normal incidence, and the colour is that of its mirror reflection in daylight. They and ε are means over polarisations. The film is free-standing and has that mean ε, and the sunlight is AM1.5G. The sphere is far smaller than the wavelength, and a value for a range is a mean over photon energy. The dip is the lowest clear local minimum from 390 to 750 nm, and its place is only rough.", "These are the figures of the magnetic order that is given, and can change much with that order. The plasma energy and colour can be far off if the moments are false.", "The lowest plasmon is taken as the first energy at which ε₁ rises through zero with an ε₂ under 2, or under 5 if that zero is sharp. The strongest peak of energy loss can lie far higher. Over 8 eV ε₁ often grazes zero, so the plasmon can be many eV wide, and another zero could have counted. Its energy hasn't been tested against measurement.", "The remaining notes are on the crystal's structure and ground state.", "r²SCAN puts the magnetic metals Cr, Fe and Co too low in energy beside many of their compounds, so one that has been made can seem unstable, most of all where that element is among its competing phases.", "r²SCAN can give a metal moments that are too large, or that the real one lacks, and can choose the wrong order.", "r²SCAN's large moments on V made several metals' volumes over 5% too large in our tests."], "values": {"unscreened_plasma_energy_of_free_electrons_eV": 2.22, "least_unscreened_plasma_energy_over_polarisations_eV": 0.7, "polarisation_of_plasmon_and_onset": "across c", "lowest_plasmon_eV": 18.0, "interband_onset_eV": null, "reflectance_percent": {"450 nm": 53, "550 nm": 56, "633 nm": 58, "650 nm": 57}, "permittivity_at_633_nm": {"ε1": 19, "ε2": 35}, "dip_in_reflectance": {"wavelength_nm": 460, "reflectance_percent": 53}, "interband_ε2": {"0.5 eV": 36, "0.75 eV": 24, "1 eV": 22, "1.25 eV": 21, "1.5 eV": 20, "2 eV": 36, "3 eV": 29, "5 eV": 7.4}, "colour_CIELAB": {"L*": 80, "a*": 1, "b*": 3, "C*": 3}, "sunlight_absorbed_by_an_opaque_piece_percent": 46, "daylight_through_a_10_nm_film_percent": 14, "width_of_hyperbolic_range_eV": 0.0, "absorption_of_a_small_sphere_in_water_um2_per_um3": {"400 to 700 nm": 7.9, "700 to 1350 nm": 2.9}, "mean_interband_ε2_from_800_to_2500_nm": 23}, "structure": {"cell": {"a": 3.085, "c": 5.811}, "sites": [["V", "2g", 0, 0, 0.2311], ["Cr", "1c", 0.5, 0.5, 0], ["Al", "1d", 0.5, 0.5, 0.5]], "relaxed_in": "r²SCAN", "starting_structure": "a calculated one from the Alexandria database"}, "ground_state": {"method": "r²SCAN", "program": "dft", "energy_above_hull_meV_per_atom": 102, "magnetic_order": "antiferromagnetic"}, "notes_on_the_results": {"notes": ["The free electrons' plasma energy is 2.22 eV (2.7 across c and 0.7 along c). The plasmon is given for light polarised across c, where the crystal conducts best. That polarisation's ε₁ first rises through zero at 0.48 eV, but with an ε₂ of 44 that is too damped to count as a plasmon. The lowest zero that is sharp, or has little loss, is the plasmon at 18.00 eV.", "Up to 8 eV, the mean ε₂ of the transitions between bands has local peaks of 36 at 2.0 eV, 29 at 3.0 eV and 7.3 at 6.9 eV. For light polarised across c, the ε₂ of the transitions between bands is already over 1 at 0.3 eV, the lowest energy that is looked at, so no onset is given. A clear window, in which it stays under 1 just above the plasmon, is looked for only where the plasmon lies under 5 eV.", "At 633 nm, depending on the polarisation, it reflects 57% across c and 60% along c, a contrast of 3 points.", "The absorption of a small sphere of it in water has no strong, clear peak between 0.5 and 5 eV, but rises to 63 μm² per μm³ by 5 eV. The sphere's plasmon needs ε₁ near −3.5 and a small ε₂.", "From 0.3 eV, the lowest energy that is looked at, to 0.48 eV, ε₁ is negative for one polarisation and positive for another, and that is the widest of several such stretches. But to count as hyperbolic it has to be larger in size than ε₂ in both, and no such range is 0.05 eV wide. Within that stretch it comes nearest at 0.30 eV, where ε is −8.9 + 66i across c and 56 + 27i along c."]}, "run_times": {"this_property": ["r²SCAN single point with independent-particle optics (8 atoms, 1,936 k-points, 484-point k-mesh for the optics, 109 bands, k·p interpolation between the k-points, spin-polarised): 43 s on 16 vCPUs (Intel Xeon)."]}}